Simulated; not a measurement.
{"step": "CH2C(C)CH* + O* → CH2C(C)C* + OH*", "face": "Ru(10-15)", "about": "Part of a network of reactions for the thermal atomic layer deposition of Ru on itself. The slab was cut from the crystal at rev-vdW-DF2's lattice (a = 2.711, c = 4.276 Å), and is 7.2 Å thick, with its lowest 50% of atoms held. It has narrow (0001) terraces, between steps of both close-packed sorts. In rev-vdW-DF2's tests of this slab with Cl, CO and an adatom, a finer k-mesh than the energies' moved an energy of adsorption by up to 0.01 eV (0.6%), a wider cell (where the site was the same) by 0.01 eV (0.6%), and more held layers by 0.13 eV (7.0%), where the percentages are of those energies' mean size.", "method": "Plane-wave PAW DFT in our DFT code. rev-vdW-DF2 made the structures and vibrations, from starts that learned potentials proposed, and r²SCAN+rVV10, optB88-vdW and RPBE are single points on those structures. optB88-vdW is close kin to rev-vdW-DF2, so their agreement shows little, and RPBE has no dispersion, so it binds large fragments too weakly. A star marks what is adsorbed. Each fragment is alone in its cell on a clean face, where a film that grows is crowded and rough. Energies are electronic, with no zero-point energy unless they say so. The slab is Ru80, with its lowest 40 atoms held, in a cell of 1.35 nm² by 22.5 Å, with a dipole correction. Its k-mesh is 2×2 shifted for structures and 3×3 for energies, which are extrapolated from a Gaussian smearing of 0.2 eV. Each energy had a search for lower electronic states. rev-vdW-DF2's also tested for a magnet, and the other methods have spin only where it found one. Wavenumbers are with the slab held still, so by the reduced mass the stretch of a bond to one of its atoms is too low, by up to about half where that atom is much the lighter. Reactants and products are each at their lowest found, and apart, from runs that aren't among those timed here. Atoms count as bonded within 1.22 times the sum of their covalent radii plus 0.1 Å, and hollows of different stacking aren't told apart.", "search": "The learned potential PET-MAD began 18 scans and 40 guesses with the bonds half made, and refined the lowest, which it also tried at 24 other places. Another learned potential climbed from 32 copies of the lowest tops. DFT tried 3 of the lowest paths, and a lower one may exist. Moves between sites and conformers are taken to be faster than the step. One calculator jumped between all these structures, which is the likely cause of any warning on its trajectory's energy.", "known_errors": ["Against 15 barriers of small molecules on Ru, Rh, Ir and NiAl, derived from measurements (three are those of functionals that match molecular beams, one of them RPBE), the mean absolute error was 0.41 eV (46% of the mean size) in rev-vdW-DF2, 0.50 (55%) in r²SCAN+rVV10, 0.35 (39%) in optB88-vdW and 0.16 (18%) in RPBE. On average rev-vdW-DF2 put the 7 from the gas 0.56 eV (77%) too low, the 5 splittings on the surface 0.29 eV (31%) too low and the 3 recombinations 0.28 eV (22%) too high. In rev-vdW-DF2, 29 differences between them of over 0.2 eV (0.87 on average) were 58% off, and 86% had the right sign. So rev-vdW-DF2 missed our pass mark (0.2 eV and 25%, with differences under 50% off and 85% right in sign). RPBE met it. Trends between faces are barely tested. No measured case had a halogen, a precursor or a large ligand, or was on Mo or a silicide.", "A random 162 steps were searched again on PET-MAD alone, about three times as hard and from another seed. In rev-vdW-DF2 its top was over 0.1 eV lower (about 14% of a typical barrier) in 24, and that much higher in 11. Only 10 of the lower ones were converged saddles that lead to the products, and those were at most 0.5 eV lower.", "As a test of the program alone, VASP made r²SCAN+rVV10 single points on the same structures for 1099 steps of smaller fragments without spin. Its barriers differed from our DFT code's by a mean 0.004 eV (0.6% of their mean size), and by at most 0.03."], "outcome": "The top is a saddle that was converged on DFT's forces, with a negative curvature along its mode. DFT relaxations from its two sides gave the structures before and after it. Those could stop at 0.05 eV/Å, so either may be a shelf and no true minimum.", "top_above_the_reactants_eV": {"rev-vdW-DF2": 1.54, "r²SCAN+rVV10": 1.58, "optB88-vdW": 1.69, "RPBE": 1.76, "range": "0.22 eV, 13% of their mean size (0.15 eV without RPBE)"}, "reaction_energy_eV": {"rev-vdW-DF2": 0.28, "r²SCAN+rVV10": 0.23, "optB88-vdW": 0.36, "RPBE": 0.34, "range": "0.13 eV, 43% of their mean size (0.13 eV without RPBE)", "signs": "agree"}, "rates": {"about": "By transition-state theory, at kT/h over the highest in free energy of the top and the two sides, with no tunnelling, diffusion or count of equivalent paths. Where two fragments meet, a constant is per site, and is to be multiplied by both coverages. The adsorbate's atoms vibrate harmonically on a rigid slab, with imaginary modes and those under 50 cm⁻¹ raised to that, which understates the entropy of what is loosely bound.", "°C": [200, 300, 400], "forward": {"rev-vdW-DF2_zero_point_change_to_the_top_eV": -0.17, "rev-vdW-DF2_prefactor_over_the_top_at_300_°C_per_s": "1.3e+13", "log10_rate_constant_per_s": {"rev-vdW-DF2": [-1.5, 1.1, 2.9], "r²SCAN+rVV10": [-1.9, 0.8, 2.7], "optB88-vdW": [-3.1, -0.2, 1.8], "RPBE": [-3.9, -0.9, 1.3], "range": [2.4, 2.0, 1.6], "range_without_RPBE": [1.6, 1.3, 1.1]}}, "backward": {"rev-vdW-DF2_zero_point_change_to_the_top_eV": -0.15, "rev-vdW-DF2_prefactor_over_the_top_at_300_°C_per_s": "3.7e+12", "log10_rate_constant_per_s": {"rev-vdW-DF2": [0.7, 2.8, 4.3], "r²SCAN+rVV10": [-0.2, 2.1, 3.6], "optB88-vdW": [0.0, 2.2, 3.8], "RPBE": [-1.0, 1.4, 3.1], "range": [1.7, 1.4, 1.2], "range_without_RPBE": [0.9, 0.7, 0.7]}}}, "in_rev-vdW-DF2": {"apart": {"CH2C(C)CH*": "C to 3 Ru; C to 1 Ru (×2); C to 2 Ru", "O*": "O to 2 Ru", "CH2C(C)C*": "C to 4 Ru; C to 2 Ru; C to 3 Ru; C to 1 Ru", "OH*": "O to 2 Ru"}, "along_the_path": {"before": {"eV_against_the_top_on_the_structures_mesh": -1.59, "parting_C3–H4_Å": 1.13, "forming_H4–O8_Å": 3.21, "bonded": "C to 4 Ru; C to 2 Ru; C to 3 Ru; C to 1 Ru; O to 2 Ru"}, "top": {"eV_against_the_top_on_the_structures_mesh": 0.0, "parting_C3–H4_Å": 1.46, "forming_H4–O8_Å": 1.25, "bonded": "C to 4 Ru; C to 2 Ru; C to 3 Ru; C to 1 Ru; O to 3 Ru"}, "after": {"eV_against_the_top_on_the_structures_mesh": -1.17, "parting_C3–H4_Å": 3.53, "forming_H4–O8_Å": 0.98, "bonded": "C to 4 Ru; C to 2 Ru; C to 3 Ru; C to 1 Ru; O to 2 Ru"}}, "at_the_top": {"bonds_to_the_slab_Å": {"C1–Ru(s)": [1.98, 2.05, 2.39, 2.43], "C2–Ru(s)": [2.38, 2.44], "C3–Ru(s)": [2.0, 2.19, 2.26], "C5–Ru(s)": [2.15], "O8–Ru(s)": [2.04, 2.21, 2.23]}, "own_bonds_Å": {"C1–C2": 1.45, "C2–C3": 1.45, "C2–C5": 1.46, "C5–H6": 1.1, "C5–H7": 1.1, "H4–O8": 1.25}, "bader_charge_e": -1.73, "bader_charges_e": {"C1": -0.5, "C2": -0.05, "C3": -0.56, "H4": 0.42, "C5": -0.18, "H6": 0.03, "H7": 0.05, "O8": -0.94}, "work_function_eV": {"clean": 4.87, "with_it": 4.87}, "d_band_centre_of_the_bonded_atoms_when_clean_eV": -1.44, "largest_move_of_a_slab_atom_Å": 0.12, "wavenumbers_cm-1": "1655i 158 213 243 255 306 339 381 448 478 530 567 607 626 888 909 936 987 1194 1247 1327 1380 2970 3046", "structure_Å": "C1 0.00 0.00 0.20; C2 -0.40 -1.23 0.86; C3 -1.71 -1.70 0.46; H4 -2.61 -2.55 1.23; C5 0.62 -1.92 1.64; H6 0.37 -2.94 1.96; H7 1.12 -1.33 2.42; O8 -3.67 -3.22 1.26; Ru(s) -0.81 1.01 -1.40; Ru(s) -0.52 -1.70 -1.46; Ru(s) 1.48 1.27 -0.11; Ru(s) 1.83 -1.51 -0.09; Ru(s) -2.93 -0.61 -0.68; Ru(s) -2.60 -3.35 -0.67; Ru(s) -4.90 -2.21 -0.01; Ru(s) -4.54 -4.85 0.01"}}, "run_times": ["a search for a fragment's poses with the learned potential PET-MAD (87 atoms): 799 s on 16 vCPUs (Intel Xeon).", "a search for a step's saddles with the learned potential PET-MAD (88 atoms): 975 s on 16 vCPUs (AMD EPYC).", "rev-vdW-DF2 search for a saddle and its ends in our DFT code, with the learned potential PET-MAD choosing the steps, 2 runs (88 atoms): 772 to 1,045 s each on 16 vCPUs (AMD EPYC, Intel Xeon).", "rev-vdW-DF2 relaxation of a slab in our DFT code (80 atoms): 45 s on 16 vCPUs (AMD EPYC).", "rev-vdW-DF2 single point on a slab in our DFT code, with a search for lower electronic states, 3 runs (80 to 88 atoms): 29 to 893 s each on 16 vCPUs (AMD EPYC, Intel Xeon).", "r²SCAN+rVV10 single point on a slab in our DFT code, with a search for lower electronic states, 2 runs (80 to 88 atoms): 156 to 219 s each on 16 vCPUs (AMD EPYC).", "optB88-vdW single point on a slab in our DFT code, with a search for lower electronic states, 2 runs (80 to 88 atoms): 54 to 207 s each on 16 vCPUs (AMD EPYC, Intel Xeon).", "RPBE single point on a slab in our DFT code, with a search for lower electronic states, 2 runs (80 to 88 atoms): 37 to 75 s each on 16 vCPUs (AMD EPYC, Intel Xeon).", "searches for saddles and their ends with a learned potential, and not DFT (88 atoms): 20 s on one shared H100.", "rev-vdW-DF2 force constants of an adsorbate by finite differences in our DFT code, 2 runs (88 atoms): 484 to 1,822 s each on 16 vCPUs (AMD EPYC, Intel Xeon)."]}